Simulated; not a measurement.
{"formula": "BaTiF6", "space_group": "R-3m", "property": "electronic permittivity and Born charges", "method": {"name": "HSE06 perturbation theory, with the ions held, on the structure from r²SCAN", "program": "dft", "known_error": "In our tests of HSE06 on 19 crystals without moments, the electronic permittivity was typically 2% from the measured one, and at worst 35% too low."}, "notes": ["The indices and the reflectance, at normal incidence, hold well below the gap and above the vibrations, and the polarisability is by Clausius and Mossotti's relation. A single permittivity is a mean over directions, and the single index and the reflectance follow from the mean electronic permittivity. The principal indices are listed lowest first, and the birefringence is their spread.", "Tensors have x along a and y in the plane of a and b, and a Born tensor is that of the atom at its site's listed position, with a row for each direction of the field.", "The remaining notes are on the crystal's structure and ground state.", "The gap of a halide in r²SCAN is typically 25 to 35% too narrow, by our tests."], "caution": "Some of these results are doubtful; see the notes after them.", "values": {"electronic_permittivity": 2.42, "refractive_index": 1.56, "principal_refractive_indices": [1.545, 1.545, 1.582], "birefringence": 0.038, "reflectance_below_the_gap": 0.047, "electronic_polarisability_Å3_per_formula_unit": 8.8, "electronic_permittivity_tensor": [[2.39, 0, 0], [0, 2.39, 0], [0, 0, 2.5]], "born_charges_e": [{"site": "Ba", "mean": 2.82, "tensor": [[2.82, 0, 0], [0, 2.82, 0], [0, 0, 2.81]]}, {"site": "Ti", "mean": 4.56, "tensor": [[4.35, 0, 0], [0, 4.35, 0], [0, 0, 4.97]]}, {"site": "F", "mean": -1.23, "tensor": [[-1.47, 0.48, -0.49], [0.48, -0.92, 0.28], [-0.5, 0.29, -1.3]]}]}, "structure": {"cell": {"a": 7.407, "c": 7.223}, "sites": [["Ba", "3a", 0, 0, 0], ["Ti", "3b", 0, 0, 0.5], ["F", "18h", 0.1163, 0.8837, 0.6562]], "relaxed_in": "r²SCAN", "starting_structure": "a calculated one from the Materials Project"}, "ground_state": {"method": "r²SCAN", "program": "dft", "energy_above_hull_meV_per_atom": 0, "magnetic_order": "none"}, "notes_on_the_results": {"notes": ["The structure's stability wasn't tested in HSE06. In r²SCAN a vibration at Γ is imaginary, at 38i cm⁻¹."]}, "run_times": {"this_property": ["HSE06 single point (8 atoms, 3×3×3 k-mesh): 8 s on 16 vCPUs (AMD EPYC).", "HSE06 DFPT permittivity and Born charges with their ground state (8 atoms, 3×3×3 k-mesh, 4×4×4 k-mesh for the field's response in a reduced basis, 3×3×3 k-mesh for the exact exchange in that response): 7.0 min on 16 vCPUs (AMD EPYC).", "Together these used 1.9 vCPU-hours."]}}